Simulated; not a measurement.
{"formula": "InGaBi2", "space_group": "C2/m", "property": "relaxed structure and formation energy", "method": {"name": "r²SCAN+rVV10", "program": "dft", "known_error": "On layered crystals in our tests, it missed measured formation enthalpies by 0.08 eV per atom and volumes by 1.9% on average. Its competing phases and elements may have used any of our builds. Put on one zero, their energies agreed within 0.13 meV per atom in nine of ten, but about one magnetic run in fifty ended in another state."}, "notes": ["A learned potential took the relaxation's first steps, and DFT finished it. No distortion of lower symmetry was looked for, except any that an order of spins or orbitals brings, so the crystal may be unstable against one.", "The values with spin–orbit coupling rest on a further run, with no atom moved. All the others leave it out.", "The hull is built from a list of measured and predicted phases of these elements, in the same method. Most of those were relaxed by a learned potential and then loosely by DFT, which in a few left the potential's cell as it was.", "Without spin–orbit coupling, which lowers free atoms of Tl, Pb, Bi and Po, the cohesive energy is too high.", "The states at the Fermi level are averaged over about 0.1 eV.", "A label such as Bi1 counts that element's sites, in the structure's order.", "The formation energy is relative to fcc In, α-Ga and rhombohedral Bi.", "Our list of phases has no other structure of this formula, so none was compared."], "structure": {"cell": {"a": 6.937, "b": 5.379, "c": 11.933, "beta": 91.9}, "sites": [["In", "4i", 0.0824, 0, 0.2967], ["Ga", "4i", 0.4347, 0, 0.1884], ["Bi", "4i", 0.1971, 0, 0.9104], ["Bi", "4i", 0.3422, 0, 0.5885]], "relaxed_in": "r²SCAN+rVV10", "before_relaxation": {"source": "a calculated one from the Alexandria database", "space_group": "C2/m", "cell": {"a": 6.969, "b": 5.568, "c": 11.903, "beta": 93.61}, "sites": [["In", "4i", 0.0924, 0, 0.3012], ["Ga", "4i", 0.4345, 0, 0.179], ["Bi", "4i", 0.1935, 0, 0.9168], ["Bi", "4i", 0.3321, 0, 0.5822]]}}, "values": {"formation_energy_eV_per_atom": 0.059, "energy_above_hull_meV_per_atom": 78, "cohesive_energy_eV_per_atom": 2.63, "band_gap_eV": 0.0, "states_at_fermi_level_per_eV_per_atom": 0.32, "unenhanced_sommerfeld_coefficient_mJ_per_K2_per_mol_of_atoms": 0.75, "density_g_per_cm3": 8.99, "volume_Å3_per_atom": 27.81, "magnetic_order": "none", "formation_energy_with_spin_orbit_eV_per_atom": 0.062, "band_gap_with_spin_orbit_eV": 0.0, "states_at_fermi_level_with_spin_orbit_per_eV_per_atom": 0.4, "dimensions_of_bonding": 2, "is_polar": false, "nearest_neighbours_Å": {"In–Ga": 2.8, "Ga–Bi": 2.85}, "neighbours": {"In": "3 Ga (1 at 2.80 and 2 at 3.14 Å) and 4 Bi (2 at 3.06, 1 at 3.09 and 1 at 3.29 Å)", "Ga": "3 In (1 at 2.80 and 2 at 3.14 Å) and 4 Bi (1 at 2.85, 1 at 3.03 and 2 at 3.06 Å)", "Bi1": "3 Ga (1 at 2.85 and 2 at 3.06 Å) and 1 In at 3.09 Å", "Bi2": "1 Ga at 3.03 Å, 3 In (2 at 3.06 and 1 at 3.29 Å) and 3 Bi (1 at 3.09 and 2 at 3.63 Å)"}, "lowest_mixture_of_other_formulas": [{"formula": "InBi", "space_group": "F-43m", "share_of_atoms": 0.5, "formation_energy_eV_per_atom": -0.04, "structure_is_from": "the Materials Project"}, {"formula": "Bi", "share_of_atoms": 0.25}, {"formula": "Ga", "share_of_atoms": 0.25}], "energy_above_that_mixture_meV_per_atom": 78}, "notes_on_the_results": {"notes": ["The strongest bonds, judged by their lengths, form layers, and the shortest contact between those is Bi–Bi at 3.50 Å.", "The InBi in the mixture lies 13 meV per atom below a measured form, which is in space group P4/nmm (COD 9008957).", "No moments survive from a start with parallel spins."]}, "run_times": {"relaxation_and_ground_state": ["The learned potential PET-MAD, first guess at the structure, which DFT may not use (8 atoms): 14 s on 4 vCPUs (AMD EPYC).", "r²SCAN+rVV10 single point, 2 runs (8 atoms): 10 s (48 k-points, spin-polarised) and 11 s (180 k-points, light settings) on 4 vCPUs (AMD EPYC).", "r²SCAN+rVV10 single point (8 atoms, 180 k-points, spin-polarised, light settings): 8 s on 16 vCPUs (AMD EPYC).", "r²SCAN+rVV10 relaxation, 2 runs (8 atoms): 24 s (196 k-points, 10 steps) and 37 s (432 k-points, 9 steps) on 16 vCPUs (AMD EPYC).", "r²SCAN+rVV10 single point with band energies (8 atoms, 216 k-points, bands at 298 k-points): 13 s on 16 vCPUs (AMD EPYC).", "r²SCAN+rVV10 single point with density of states (8 atoms, 120 k-points, 960-point k-mesh for the density of states): 13 s on 16 vCPUs (AMD EPYC).", "r²SCAN+rVV10+SOC single point with density of states (8 atoms, 120 k-points, 960-point k-mesh for the density of states): 56 s on 16 vCPUs (AMD EPYC).", "Together these used 43 vCPU-minutes."]}}